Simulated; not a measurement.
{"formula": "Ta2O5", "space_group": "Pmmn", "property": "surface energy and band edges", "of": {"face": "(1 0 0)", "termination": "Ta2O5, with Ta2O5 at 1.92 Å beneath it as cut"}, "method": {"name": "r²SCAN on a slab, with HSE06 for the band edges that are marked so", "program": "dft", "known_error": "In our tests on ten faces, ionisation energies were on average 0.4 eV off in HSE06 and 0.8 in r²SCAN, and up to 1.1 and 1.7 too low (MgO), and seven faces' affinities 0.3 and 0.4 eV off on average, and up to 0.9 and 1.2; the surface energy is untested."}, "notes": ["The band edges are the crystal's own, and leave out the face's states in the gap.", "The cut breaks 7.9 Ta–O (1.99 Å) bonds per nm², for the two new faces together.", "The slab is bare and stoichiometric. A learned potential (PET-OMat) chose its cut and starting positions, from which r²SCAN relaxed it, with its middle held. A reconstruction may have been missed.", "The values leave out spin–orbit coupling.", "The remaining notes are on the crystal's structure and ground state.", "The gap in r²SCAN is typically 20 to 30% too narrow, by our tests."], "caution": "The crystal's structure or ground state is in some doubt; see the notes after the results.", "values": {"surface_energy_J_per_m2": 0.87, "ionisation_energy_eV": 6.95, "electron_affinity_eV": 4.09, "ionisation_energy_hse06_eV": 7.68, "electron_affinity_hse06_eV": 3.82, "gap_at_face_eV": 2.47, "filled_surface_states_above_valence_top_eV": 0.4, "tensile_surface_stress_averaged_over_directions_N_per_m": 3.7, "outer_atoms_move_out_from_slab_middle_A": {"Ta": -0.06, "O": {"least": -0.06, "greatest": 0.41}}}, "measured": ["Measured on Ta2O5 (phase not stated): electron affinity 3.3 eV."], "structure": {"origin_choice": 2, "cell": {"a": 3.837, "b": 13.004, "c": 3.876}, "sites": [["Ta", "4e", 0.25, 0.1041, 0.0299], ["O", "2a", 0.25, 0.25, 0.0062], ["O", "4e", 0.25, 0.1008, 0.5095], ["O", "4e", 0.25, 0.5649, 0.9973]], "relaxed_in": "r²SCAN", "starting_structure": "a calculated one from the Materials Project", "slab": {"atoms": 70, "thickness_A": 19.2, "surface_cell": {"a": 3.88, "b": 13.0, "gamma": 90.0}}}, "ground_state": {"method": "r²SCAN", "program": "dft", "energy_above_hull_meV_per_atom": 14, "magnetic_order": "none"}, "notes_on_the_results": {"notes": ["The remaining notes are on the crystal's structure and ground state.", "The crystal lies 14 meV per atom above another structure of this formula, one built by analogy with a form of Nb₂O₅, in space group C2/c."]}, "run_times": {"this_property": ["The learned potential PET-OMat, first guess at the structure, which DFT may not use (14 atoms): 9 s on 4 vCPUs (Intel Xeon).", "The learned potential PET-OMat, screening and relaxations of candidate slabs, 3 runs (at most 128 atoms): from 35 s (1 face) to 7.8 min (12 faces) on 16 vCPUs (AMD EPYC), summing to 9.6 min.", "r²SCAN relaxation in a fixed cell, 6 runs (cell with vacuum): from 7 s (28 atoms, 25 k-points, 4 steps) to 44 s (70 atoms, 10 k-points, 8 steps) on 16 vCPUs, summing to 2.1 min.", "r²SCAN single point, 4 runs (cell with vacuum): from 9 s (28 atoms, 36 k-points) to 26 s (70 atoms, 12 k-points) on 16 vCPUs, summing to 70 s.", "r²SCAN single point, 7 runs: from 8 s (14 atoms, 84 k-points) to 95 s (42 atoms, 12 k-points, cell with vacuum) on 4 vCPUs, summing to 3.0 min.", "r²SCAN single point (14 atoms, 36 k-points, cell with vacuum): 3 s on one H100 GPU.", "r²SCAN single point with band energies, 3 runs (cell with vacuum): from 19 s (28 atoms, 36 k-points, bands at 39 k-points) to 48 s (70 atoms, 12 k-points, bands at 21 k-points) on 16 vCPUs (AMD EPYC), summing to 1.9 min.", "r²SCAN single point with band energies, 2 runs (14 atoms, bands at 1 k-point): 8 s (50 k-points) and 8 s (36 k-points) on 4 vCPUs (AMD EPYC).", "HSE06 single point with band energies (14 atoms, 50 k-points, bands at 2 k-points): 13 s on 16 vCPUs (AMD EPYC).", "HSE06 single point, 3 runs (cell with vacuum): from 35 s (14 atoms, 16 k-points) to 3.9 min (42 atoms, 4 k-points) on 16 vCPUs (AMD EPYC), summing to 7.6 min.", "Together these used 6.3 vCPU-hours and 3 s of an H100.", "These runs were for 3 cuts of its faces together."]}}